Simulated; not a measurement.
{"formula": "Sr3Ce2UP6", "space_group": "C2/m", "property": "relaxed structure and formation energy", "method": {"name": "r²SCAN+rVV10", "program": "dft", "known_error": "On compounds of Pa to Cm in our tests, with or without rVV10, it missed over 50 measured formation enthalpies by 0.07 to 0.08 eV per atom and 147 volumes by 2.2% on average. Its competing phases and elements may have used any of our builds. Put on one zero, their energies agreed within 0.13 meV per atom in nine of ten, but about one magnetic run in fifty ended in another state."}, "notes": ["A learned potential took the relaxation's first steps, and DFT finished it. No distortion of lower symmetry was looked for, except any that an order of spins or orbitals brings, so the crystal may be unstable against one.", "The values with spin–orbit coupling rest on a further run, with no atom moved and the spins started along c. All the others leave it out. With Pa to Cm we haven't tested the coupling's effect on the formation energy against measurement, and it can differ much between functionals and between programs.", "The hull is built from a list of measured and predicted phases of these elements, in the same method. Most of those were relaxed by a learned potential and then loosely by DFT, which in a few left the potential's cell as it was.", "In our tests the cohesive energies of Th to Cm missed by up to 1 eV per atom.", "The states at the Fermi level are averaged over about 0.1 eV.", "A label such as Sr1 counts that element's sites, in the structure's order.", "Our list of phases has no other structure of this formula, so none was compared.", "r²SCAN leaves the 4f electron of trivalent Ce at the Fermi level, which can make an insulator a metal. A partly filled 4f shell has several states in r²SCAN, and a calculation can end in one that is up to 0.1 eV per atom above the lowest.", "A partly filled 5f shell has several states in r²SCAN, and a calculation can end in one that is up to 0.1 eV per atom above the lowest, with another gap and another ranking of the magnetic orders. In our tests, r²SCAN's volumes for metals with moments on uranium ran from 4% too small to 7% too large.", "The moments on uranium are the spins alone, without the orbital moment, which opposes the spin and is usually as large or larger. The real moments on uranium, and their order, may be quite different, and in many such metals they vanish.", "Uranium has no stable isotope, so this crystal is radioactive.", "r²SCAN+rVV10 can give a metal moments that are too large, or that the real one lacks, and can choose the wrong order.", "The moment on Ce is the spin alone, without the orbital moment, which opposes the spin and is usually larger."], "structure": {"cell": {"a": 7.269, "b": 12.589, "c": 7.336, "beta": 109.32}, "sites": [["Sr", "2a", 0, 0, 0], ["Sr", "4g", 0, 0.3313, 0], ["Ce", "4h", 0, 0.1663, 0.5], ["U", "2d", 0, 0.5, 0.5], ["P", "4i", 0.2532, 0, 0.7174], ["P", "8j", 0.2327, 0.3399, 0.7184]], "relaxed_in": "r²SCAN+rVV10", "before_relaxation": {"source": "a calculated one from the Alexandria database", "space_group": "C2/m", "cell": {"a": 7.269, "b": 12.589, "c": 7.34, "beta": 109.3}, "sites": [["Sr", "2a", 0, 0, 0], ["Sr", "4g", 0, 0.3316, 0], ["Ce", "4h", 0, 0.1664, 0.5], ["U", "2d", 0, 0.5, 0.5], ["P", "4i", 0.2516, 0, 0.7148], ["P", "8j", 0.2322, 0.3396, 0.7158]]}}, "values": {"formation_energy_eV_per_atom": -1.456, "energy_above_hull_meV_per_atom": 0, "cohesive_energy_eV_per_atom": 4.94, "band_gap_eV": 0.0, "states_at_fermi_level_per_eV_per_atom": 0.89, "unenhanced_sommerfeld_coefficient_mJ_per_K2_per_mol_of_atoms": 2.09, "density_g_per_cm3": 5.07, "volume_Å3_per_atom": 26.39, "magnetic_order": "antiferromagnetic", "kind_of_order_is_decided_in_this_method": true, "net_moment_μB_per_formula_unit": 0.0, "formation_energy_with_spin_orbit_eV_per_atom": -1.466, "band_gap_with_spin_orbit_eV": 0.0, "states_at_fermi_level_with_spin_orbit_per_eV_per_atom": 0.89, "dimensions_of_bonding": 3, "is_polar": false, "nearest_neighbours_Å": {"U–P": 2.77, "Ce–P": 2.89, "Sr–P": 3.07}, "neighbours": {"Sr1": "6 P (4 at 3.07 and 2 at 3.20 Å) [SrP₆ octahedron, angles 82 to 98°]", "Sr2": "6 P (2 at 3.07, 2 at 3.09 and 2 at 3.17 Å) [SrP₆ octahedron, angles 81 to 96°]", "Ce": "6 P (2 at 2.89 and 4 at 2.90 Å) [CeP₆ octahedron, angles 82 to 96°]", "U": "6 P at 2.77 Å [UP₆ octahedron, angles 87 to 93°]", "P1": "1 U at 2.77 Å, 2 Ce at 2.89 Å and 3 Sr (2 at 3.09 and 1 at 3.20 Å)", "P2": "1 U at 2.77 Å, 2 Ce at 2.90 Å and 3 Sr (2 at 3.07 and 1 at 3.17 Å)"}, "lowest_mixture_of_other_formulas": [{"formula": "Sr2UP3", "space_group": "C2/m", "share_of_atoms": 0.5, "formation_energy_eV_per_atom": -1.316, "structure_is_from": "Alexandria"}, {"formula": "SrCe5P6", "space_group": "C2/m", "share_of_atoms": 0.25, "formation_energy_eV_per_atom": -1.658, "structure_is_from": "Alexandria"}, {"formula": "SrCeP2", "space_group": "R-3m", "share_of_atoms": 0.25, "formation_energy_eV_per_atom": -1.504, "structure_is_from": "Alexandria"}], "energy_above_that_mixture_meV_per_atom": -8}, "notes_on_the_results": {"notes": ["Through its 6 P, each Sr shares edges with 6 Sr, 4 Ce and 2 U, and corners with 4 Ce and 2 U. Through its 6 P, Ce shares edges with 6 Sr, 3 Ce and 3 U, and corners with 6 Sr. Through its 6 P, U shares edges with 6 Sr and 6 Ce, and corners with 6 Sr.", "The formation energy is relative to fcc Sr (ferromagnetic in r²SCAN+rVV10, unlike the real metal; the moments lower that metal by about 8 meV per Sr atom), fcc Ce, α-U and black P (measured enthalpies usually start from red P or else from white P, which lies higher).", "The relaxed crystal is itself among the listed phases, one from Alexandria.", "Any gap is under 0.05 eV. Its Fermi level lies less than 0.1 eV above a gap of about 0.6 eV, with 2 electrons between them for every 24 atoms, and less than 0.1 eV below a gap of about 0.3 eV, with 2 holes between them for every 24 atoms. DFT can miss strong correlation in the 5f bands of uranium, so the real states at the Fermi level may be quite different."]}, "run_times": {"relaxation_and_ground_state": ["The learned potential PET-OMat, first guess at the structure, which DFT may not use (12 atoms): 9 s on 4 vCPUs (AMD EPYC).", "r²SCAN+rVV10 single point (12 atoms, 32 k-points, spin-polarised): 33 s on 4 vCPUs (Intel Xeon).", "r²SCAN+rVV10 single point, 22 runs: from 7 s (12 atoms, 160 k-points, light settings) to 82 s (12 atoms, 288 k-points, spin-polarised) on 16 vCPUs, summing to 12 min.", "r²SCAN+rVV10 relaxation (12 atoms, 5×5×5 k-mesh, spin-polarised, 6 steps): 3.3 min on 16 vCPUs (Intel Xeon).", "r²SCAN+rVV10 single point with band energies (24 atoms, 144 k-points, bands at 131 k-points, spin-polarised): 81 s on 16 vCPUs (AMD EPYC).", "r²SCAN+rVV10 single point with density of states (24 atoms, 30 k-points, 240-point k-mesh for the density of states, spin-polarised): 3.1 min on 16 vCPUs (Intel Xeon).", "r²SCAN+rVV10+SOC single point with density of states (24 atoms, 30 k-points, 240-point k-mesh for the density of states): 33 min on 16 vCPUs (Intel Xeon).", "Together these used 14 vCPU-hours."]}}